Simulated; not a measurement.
{"formula": "TlHgGaF6", "space_group": "P312", "property": "relaxed structure and formation energy", "method": {"name": "r²SCAN", "program": "our DFT code", "known_error": "On oxides and halides in our tests, it missed measured formation enthalpies by 0.07 eV per atom and volumes by 1% on average. Its competing phases and elements may have used any of our builds. Put on one zero, their energies agreed within 0.13 meV per atom in nine of ten, but about one magnetic run in fifty ended in another state."}, "notes": ["A learned potential took the relaxation's first steps, and DFT finished it. No distortion of lower symmetry was looked for, except any that an order of spins or orbitals brings, so the crystal may be unstable against one.", "The values with spin–orbit coupling rest on a further run, with no atom moved. All the others leave it out. In our tests on six compounds, our DFT code and VASP differed by 0.01 eV per atom on average in the coupling's effect on the formation energy.", "The hull is built from a list of measured and predicted phases of these elements, in the same method. Most of those were relaxed by a learned potential and then loosely by DFT, which in a few left the potential's cell as it was.", "Without spin–orbit coupling, which lowers free atoms of Tl, Pb, Bi and Po, the cohesive energy is too high.", "Our list of phases has no other structure of this formula, so none was compared.", "Without spin–orbit coupling, the gap in r²SCAN of a halide of Tl or Pb is typically about 10% too narrow."], "structure": {"cell": {"a": 5.726, "c": 5.65}, "sites": [["Tl", "1a", 0, 0, 0], ["Hg", "1d", "1/3", "2/3", 0.5], ["Ga", "1f", "2/3", "1/3", 0.5], ["F", "6l", 0.4016, 0.0525, 0.6914]], "relaxed_in": "r²SCAN", "before_relaxation": {"source": "a calculated one from the Alexandria database", "space_group": "P312", "cell": {"a": 5.832, "c": 5.696}, "sites": [["Tl", "1a", 0, 0, 0], ["Hg", "1d", "1/3", "2/3", 0.5], ["Ga", "1f", "2/3", "1/3", 0.5], ["F", "6l", 0.4022, 0.052, 0.6931]]}}, "values": {"formation_energy_eV_per_atom": -2.259, "energy_above_hull_meV_per_atom": 36, "cohesive_energy_eV_per_atom": 3.44, "band_gap_eV": 3.02, "gap_is_direct": false, "least_direct_gap_eV": 3.31, "density_g_per_cm3": 6.09, "volume_Å3_per_atom": 17.83, "magnetic_order": "none", "formation_energy_with_spin_orbit_eV_per_atom": -2.229, "band_gap_with_spin_orbit_eV": 2.99, "least_direct_gap_with_spin_orbit_eV": 3.29, "dimensions_of_bonding": 3, "is_polar": false, "nearest_neighbours_Å": {"Ga–F": 1.9, "Hg–F": 2.31, "Tl–F": 2.78}, "neighbours": {"Tl": "6 F at 2.78 Å [TlF₆ octahedron, angles 85 to 103°]", "Hg": "6 F at 2.31 Å", "Ga": "6 F at 1.90 Å [GaF₆ octahedron, angles 86 to 93°]", "F": "1 Ga at 1.90 Å, 1 Hg at 2.31 Å (Ga–F–Hg 103°) and 1 Tl at 2.78 Å"}, "shortest_distances_of_other_pairs_Å": {"Hg–Ga": 3.31}, "lowest_mixture_of_other_formulas": [{"formula": "TlGaF4", "space_group": "C2/c", "share_of_atoms": 0.667, "formation_energy_eV_per_atom": -2.636, "structure_is_by_analogy": true}, {"formula": "HgF2", "space_group": "Fm-3m", "share_of_atoms": 0.333, "formation_energy_eV_per_atom": -1.614, "structure_is_from": "the Materials Project"}], "energy_above_that_mixture_meV_per_atom": 36}, "notes_on_the_results": {"notes": ["Through its 6 F, Tl shares corners with 6 Hg and 6 Ga. Through its 6 F, Hg shares edges with 3 Ga, and corners with 6 Tl. Through its 6 F, Ga shares edges with 3 Hg, and corners with 6 Tl.", "The formation energy is relative to hcp Tl, solid Hg, α-Ga and F₂ molecules.", "No moments survive from a start with parallel spins.", "The band gap is indirect, from a point near k = (0.66, −0.32, 0.2) to A. The least direct gap lies at A. Here k is in the reciprocal axes of the conventional cell."]}, "run_times": {"relaxation_and_ground_state": ["The learned potential PET-MAD, first guess at the structure, which DFT may not use (9 atoms): 11 s on 4 vCPUs (Intel Xeon).", "Our DFT code, r²SCAN single point, 2 runs (9 atoms, 4×4×4 k-mesh): 6 s and 10 s (spin-polarised) on 4 vCPUs.", "Our DFT code, r²SCAN relaxation (9 atoms, 4×4×4 k-mesh, 7 steps): 12 s on 4 vCPUs (AMD EPYC).", "Our DFT code, r²SCAN relaxation (9 atoms, 7×7×7 k-mesh, 2 steps): 7 s on 16 vCPUs (AMD EPYC).", "Our DFT code, r²SCAN single point with band energies, 3 runs (9 atoms, 4×4×4 k-mesh): from 12 s (bands at 15 k-points) to 22 s (bands at 68 k-points) on 4 vCPUs (Intel Xeon), summing to 51 s.", "Our DFT code, r²SCAN+SOC single point with band energies (9 atoms, 4×4×4 k-mesh, bands at 11 k-points): 18 s on 4 vCPUs (Intel Xeon).", "Together these used 9.1 vCPU-minutes."]}}